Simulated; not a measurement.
{"material": "amorphous SiO₂/largely crystalline HfO₂ with an oxide layer of 75% Ce and 25% Nb", "family": "dipole layers between amorphous silica and largely crystalline hafnia", "design": {"dopant": "Nb", "codopant": "Ce", "share": 75}, "added_cations_1e14_per_cm2": {"Ce": 5.44, "Nb": 1.81}, "method": "Learned potentials made this structure. NEP89 quenched the two films, and PET-MAD relaxed them, and then, with every mass set to 25 u, melted the middle of the stack at 5000 K, held it at 3200 K for 4.5 ps, cooled it to 1400 K in 9 ps and then to 100 K, and relaxed it. r²SCAN at 500 eV (PAW, Γ point, dipole correction) then relaxed it for up to 12 steps, towards 0.12 eV/Å. Atoms tagged 0 stayed where the potentials put them, and those tagged 2 moved as one body. The undoped stacks' and crystalline oxides' values were calculated beforehand in the DFT code, with the same PAW files. A threshold shift is the vacuum step of a blank, which is the same stack with a layer of HfO₂, less this stack's.", "check_against_measurements": "This method missed its check: for six elements, differences between mean shifts were 0.32 V off, where 0.25 was allowed and predicting no change gives 0.44. That supports a large change's direction, and not its size. The other quantities are unchecked. No measured shift was compared for Ce. No measured shift was compared for Nb.", "limits": "There is no silicon channel, gate metal or fixed charge, and the layer was put at the interface by hand. The potentials have no explicit long-range electrostatics. PET-MAD's energies favour large dipoles more than r²SCAN's do, so it probably exaggerates differences between layers. The slab's free faces can set its gap. The melt's height is fixed by an assumed volume for each oxide, which the added thickness mostly repeats.", "note": "This is one small glass. Its step scatters from glass to glass by 0.6 to 1.2 V, depending on the layer, so only the mean of many is a prediction. A state's shares are as the DFT code divides it among the atoms, and another division would give other shares.", "zero_of_the_shifts": "The blank only adds HfO₂ to HfO₂, which should shift nothing, yet its vacuum step lies 0.26 ± 0.05 V from that of the stack with no layer, for an unknown cause. So the zero of these shifts is unsure by about that much, and those from the blank were mostly more negative than the measured ones.", "threshold_shift_of_all_cells_V": {"mean": -0.548, "standard_error": 0.058, "cells": 121, "mean_from_the_stack_with_no_layer": -0.285}, "r2SCAN": {"vacuum_step_hafnia_less_silica_eV": -1.215, "slab_gap_eV": 1.308, "highest_filled_state_shares": {"O": 0.91, "Si": 0.0, "Hf": 0.03, "Ce": 0.06, "Nb": 0.0}, "lowest_empty_state_shares": {"O": 0.03, "Si": 0.0, "Hf": 0.0, "Ce": 0.97, "Nb": 0.0}, "threshold_shift_V": -0.286, "largest_force_left_eV_per_angstrom": 0.101, "dopants": {"Ce": {"effective_coordination_number": 4.92, "oxygen_bond_angstrom": 2.232, "share_of_its_oxygens_on_Si": 0.21, "share_of_its_oxygens_on_Hf": 0.68}, "Nb": {"effective_coordination_number": 4.1, "oxygen_bond_angstrom": 1.905, "share_of_its_oxygens_on_Si": 0.1, "share_of_its_oxygens_on_Hf": 0.6}}, "Si_O_Si_bridges": 45, "oxygens_on_one_Si": 6, "O_O_bonds": 0}, "structure_from_the_learned_potentials": {"cell_angstrom": [10.5, 10.5, 30.0], "elements": "O Si O O O O Si O O O Si O O O Si O O Si O Si O Si O O O Si O Si Si O Si Si O O O O Si O O O O O Si O O O O O Si Si Si Si O O O O O O O O Si O O Si Si Si O O Si O Si O O Hf O Hf Hf Hf Hf O Hf O Hf Hf O O Hf O Hf O Hf O Hf O O Hf O O O Hf O Hf O O O O O O O O O O Hf O O O O O O O O O O O Hf Hf Hf O Hf O O Hf O O O O Hf O Hf O Hf O O O O O Ce O O O Ce Nb Ce O O O Ce O Nb O Ce O O O O O Ce O O", "tags": "0101000010011010010001010111010000100011110111101101010110111110100100111122112212211212121122221111122122211221212221111222122111121211122221211111111111111111111111111", "positions_angstrom": [[2.121, 7.28, 5.37], [6.785, 8.776, 10.059], [10.264, 1.556, 8.105], [6.356, 3.746, 13.435], [2.691, 8.242, 7.86], [8.355, 8.876, 6.925], [4.831, 10.38, 6.254], [0.05, 10.174, 6.145], [6.3, 6.684, 16.555], [6.27, 8.581, 8.493], [0.687, 0.964, 6.882], [3.224, 8.535, 12.273], [1.394, 2.365, 9.995], [10.127, 7.461, 5.742], [3.778, 9.567, 13.355], [0.096, 8.623, 8.157], [5.405, 4.219, 6.52], [5.323, 6.062, 10.278], [1.073, 3.748, 7.71], [0.381, 2.865, 8.865], [3.674, 9.359, 5.676], [9.406, 4.121, 11.09], [3.021, 3.514, 5.847], [8.366, 9.252, 10.338], [0.8, 4.905, 5.386], [6.39, 3.627, 11.843], [10.282, 0.735, 18.298], [6.078, 10.28, 14.586], [0.868, 6.426, 5.954], [5.45, 4.736, 11.168], [1.425, 3.586, 6.135], [3.498, 0.993, 8.477], [4.831, 1.484, 5.78], [4.603, 10.494, 7.846], [5.947, 2.128, 11.322], [6.742, 6.724, 6.763], [9.913, 8.779, 6.695], [4.023, 2.496, 8.079], [3.141, 0.596, 10.02], [3.963, 6.226, 13.503], [9.529, 0.336, 12.311], [1.699, 6.457, 12.404], [6.857, 8.356, 7.007], [3.871, 6.618, 10.739], [0.206, 2.014, 14.311], [9.746, 3.761, 9.553], [6.433, 7.256, 10.605], [1.055, 6.288, 7.573], [3.294, 6.911, 12.225], [0.476, 6.872, 11.401], [1.317, 7.613, 8.463], [9.735, 9.647, 11.182], [0.813, 2.128, 5.732], [0.527, 10.276, 10.34], [2.126, 0.716, 7.624], [4.207, 0.461, 12.556], [1.511, 1.214, 12.261], [6.137, 9.443, 6.011], [7.834, 4.037, 11.255], [1.232, 7.189, 10.002], [5.726, 0.642, 11.918], [10.024, 2.985, 12.056], [7.292, 9.733, 15.449], [5.452, 5.758, 7.134], [10.459, 1.611, 12.778], [3.242, 7.932, 6.342], [4.287, 6.706, 6.527], [5.941, 9.962, 10.802], [4.372, 2.923, 6.536], [5.309, 5.519, 8.74], [1.669, 0.907, 10.654], [8.074, 4.23, 15.944], [4.37, 1.724, 21.307], [2.473, 5.423, 20.185], [2.602, 3.425, 22.609], [4.353, 4.84, 23.094], [4.409, 7.162, 17.365], [6.202, 5.092, 20.047], [4.352, 10.087, 23.108], [6.107, 5.952, 22.814], [6.318, 8.717, 20.254], [9.601, 3.422, 22.613], [0.852, 4.837, 23.094], [1.28, 2.146, 18.138], [6.683, 0.448, 13.211], [2.602, 0.7, 22.812], [9.688, 0.554, 20.225], [4.351, 8.713, 24.58], [9.985, 3.46, 15.781], [7.848, 3.464, 24.567], [7.543, 2.919, 17.568], [3.043, 6.661, 18.77], [9.603, 2.171, 24.196], [2.602, 8.673, 22.624], [4.349, 3.468, 24.565], [0.854, 10.085, 23.108], [1.416, 8.966, 18.057], [5.902, 3.15, 19.458], [0.322, 5.055, 14.84], [9.674, 7.38, 20.678], [9.788, 9.077, 19.799], [7.854, 4.837, 23.098], [0.852, 6.271, 24.625], [0.634, 4.835, 20.979], [4.353, 1.028, 24.625], [6.1, 3.427, 22.61], [6.1, 8.675, 22.625], [7.43, 8.666, 18.413], [8.328, 2.23, 19.894], [0.853, 1.027, 24.626], [0.855, 3.466, 24.565], [1.303, 7.22, 20.667], [2.603, 7.418, 24.204], [5.127, 9.024, 14.076], [7.858, 6.271, 24.628], [9.602, 0.694, 22.817], [6.105, 0.7, 22.814], [5.742, 3.111, 16.674], [0.407, 2.316, 20.215], [7.658, 7.388, 20.895], [1.088, 0.056, 21.058], [9.604, 5.95, 22.81], [9.601, 8.671, 22.623], [4.352, 6.272, 24.624], [2.485, 1.894, 20.881], [7.851, 10.085, 23.11], [6.103, 2.175, 24.195], [0.203, 9.636, 15.698], [9.563, 3.983, 19.958], [1.488, 3.162, 16.382], [4.343, 9.002, 20.837], [2.603, 2.176, 24.194], [9.03, 7.565, 16.66], [2.601, 5.952, 22.809], [2.75, 0.95, 19.157], [9.962, 5.618, 11.376], [6.312, 1.658, 20.729], [7.853, 1.026, 24.63], [9.604, 7.418, 24.204], [0.853, 8.713, 24.58], [6.104, 7.42, 24.205], [9.948, 3.539, 17.969], [7.848, 8.712, 24.581], [4.305, 5.078, 20.964], [2.672, 7.622, 15.961], [3.429, 3.602, 14.315], [2.437, 8.898, 19.934], [9.395, 6.14, 19.134], [6.974, 0.946, 17.662], [7.905, 4.68, 21.021], [8.787, 10.105, 16.86], [7.859, 6.903, 17.79], [2.672, 1.824, 14.7], [5.676, 6.922, 19.155], [3.996, 5.424, 16.342], [7.74, 10.383, 21.021], [4.85, 0.777, 17.645], [4.2, 9.179, 17.594], [1.871, 9.349, 16.332], [2.646, 10.009, 14.409], [2.298, 5.546, 14.956], [5.671, 0.186, 19.604], [8.854, 1.798, 16.287], [2.389, 0.791, 16.694], [7.349, 4.912, 18.382], [10.217, 8.238, 11.846], [5.867, 4.67, 15.29], [5.028, 0.764, 15.369], [2.421, 3.543, 19.38]]}, "structure_after_r2SCAN": {"cell_angstrom": [10.5, 10.5, 30.0], "elements": "O Si O O O O Si O O O Si O O O Si O O Si O Si O Si O O O Si O Si Si O Si Si O O O O Si O O O O O Si O O O O O Si Si Si Si O O O O O O O O Si O O Si Si Si O O Si O Si O O Hf O Hf Hf Hf Hf O Hf O Hf Hf O O Hf O Hf O Hf O Hf O O Hf O O O Hf O Hf O O O O O O O O O O Hf O O O O O O O O O O O Hf Hf Hf O Hf O O Hf O O O O Hf O Hf O Hf O O O O O Ce O O O Ce Nb Ce O O O Ce O Nb O Ce O O O O O Ce O O", "tags": "0101000010011010010001010111010000100011110111101101010110111110100100111122112212211212121122221111122122211221212221111222122111121211122221211111111111111111111111111", "positions_angstrom": [[2.121, 7.28, 5.37], [6.772, 8.743, 10.061], [10.264, 1.556, 8.105], [6.418, 3.673, 13.523], [2.691, 8.242, 7.86], [8.355, 8.876, 6.925], [4.831, 10.38, 6.254], [0.05, 10.174, 6.145], [6.53, 6.194, 16.757], [6.27, 8.581, 8.493], [0.687, 0.964, 6.882], [3.305, 8.342, 12.229], [1.401, 2.312, 9.972], [10.127, 7.461, 5.742], [3.904, 9.302, 13.346], [0.096, 8.623, 8.157], [5.405, 4.219, 6.52], [5.332, 5.991, 10.293], [1.073, 3.748, 7.71], [0.381, 2.865, 8.865], [3.674, 9.359, 5.676], [9.458, 4.056, 11.154], [3.021, 3.514, 5.847], [8.36, 9.213, 10.316], [0.8, 4.905, 5.386], [6.433, 3.535, 11.931], [10.495, 0.261, 18.431], [6.246, 9.966, 14.581], [0.868, 6.426, 5.954], [5.608, 4.688, 11.181], [1.425, 3.586, 6.135], [3.498, 0.993, 8.477], [4.831, 1.484, 5.78], [4.603, 10.494, 7.846], [5.887, 2.055, 11.46], [6.742, 6.724, 6.763], [9.913, 8.779, 6.695], [4.023, 2.496, 8.079], [3.171, 0.56, 10.012], [3.868, 5.979, 13.441], [9.549, 0.355, 12.238], [1.619, 6.371, 12.367], [6.857, 8.356, 7.007], [3.818, 6.385, 10.721], [0.31, 1.769, 14.319], [9.772, 3.745, 9.599], [6.376, 7.239, 10.613], [1.055, 6.288, 7.573], [3.218, 6.72, 12.185], [0.416, 6.844, 11.385], [1.317, 7.613, 8.463], [9.735, 9.626, 11.142], [0.813, 2.128, 5.732], [0.54, 10.222, 10.295], [2.126, 0.716, 7.624], [4.246, 0.276, 12.657], [1.581, 1.102, 12.232], [6.137, 9.443, 6.011], [7.921, 3.762, 11.369], [1.19, 7.167, 9.994], [5.75, 0.541, 11.996], [10.228, 3.005, 12.125], [7.489, 9.378, 15.384], [5.452, 5.758, 7.134], [10.558, 1.55, 12.752], [3.242, 7.932, 6.342], [4.287, 6.706, 6.527], [5.949, 9.928, 10.82], [4.372, 2.923, 6.536], [5.309, 5.519, 8.74], [1.686, 0.848, 10.615], [8.297, 3.748, 16.103], [4.551, 1.182, 21.464], [2.679, 4.991, 20.346], [2.803, 2.998, 22.766], [4.553, 4.413, 23.252], [4.634, 6.7, 17.523], [6.393, 4.567, 20.187], [4.553, 9.66, 23.265], [6.307, 5.525, 22.971], [6.527, 8.243, 20.378], [9.802, 2.995, 22.77], [1.053, 4.41, 23.252], [1.462, 1.684, 18.273], [6.753, 0.296, 13.252], [2.803, 0.273, 22.969], [9.891, 0.114, 20.35], [4.552, 8.286, 24.737], [10.221, 3.068, 15.886], [8.049, 3.037, 24.724], [7.874, 2.359, 17.763], [3.278, 6.211, 18.925], [9.804, 1.744, 24.353], [2.802, 8.246, 22.782], [4.549, 3.041, 24.722], [1.054, 9.658, 23.265], [1.68, 8.49, 18.146], [6.047, 2.656, 19.649], [0.556, 4.684, 15.018], [9.902, 6.938, 20.89], [10.081, 8.626, 20.008], [8.055, 4.41, 23.255], [1.052, 5.844, 24.782], [0.816, 4.415, 21.127], [4.554, 0.602, 24.782], [6.3, 3.0, 22.768], [6.3, 8.248, 22.782], [7.674, 8.208, 18.56], [8.512, 1.804, 19.897], [1.054, 0.6, 24.783], [1.056, 3.039, 24.722], [1.539, 6.779, 20.829], [2.803, 6.991, 24.361], [5.298, 8.753, 13.964], [8.058, 5.844, 24.785], [9.803, 0.267, 22.974], [6.305, 0.273, 22.971], [6.021, 2.55, 16.92], [0.58, 1.885, 20.347], [7.905, 6.995, 21.071], [1.295, -0.335, 21.216], [9.804, 5.523, 22.967], [9.801, 8.244, 22.78], [4.553, 5.846, 24.781], [2.671, 1.473, 21.026], [8.052, 9.658, 23.267], [6.303, 1.748, 24.352], [0.44, 9.154, 15.808], [9.758, 3.573, 20.086], [1.668, 2.644, 16.478], [4.548, 8.473, 20.913], [2.804, 1.749, 24.351], [9.204, 7.049, 16.773], [2.802, 5.525, 22.966], [2.935, 0.533, 19.293], [9.862, 5.614, 11.381], [6.479, 1.168, 20.89], [8.053, 0.599, 24.787], [9.805, 6.991, 24.361], [1.053, 8.286, 24.737], [6.305, 6.994, 24.362], [10.176, 3.111, 18.096], [8.048, 8.285, 24.738], [4.499, 4.627, 21.12], [2.96, 7.217, 16.06], [3.578, 3.194, 14.437], [2.596, 8.49, 20.109], [9.61, 5.712, 19.306], [7.273, 0.394, 17.767], [8.104, 4.24, 21.17], [8.982, 9.632, 16.889], [8.106, 6.428, 17.993], [2.806, 1.426, 14.78], [5.93, 6.428, 19.312], [4.243, 4.988, 16.452], [7.962, 9.99, 21.17], [5.089, 0.333, 17.744], [4.495, 8.732, 17.664], [2.124, 8.925, 16.442], [2.795, 9.634, 14.47], [2.548, 5.197, 15.022], [5.888, -0.279, 19.716], [9.15, 1.338, 16.424], [2.643, 0.342, 16.804], [7.596, 4.39, 18.548], [10.2, 8.228, 11.842], [6.168, 4.18, 15.582], [5.195, 0.369, 15.46], [2.598, 3.117, 19.528]]}, "run_times": ["melt and quench of 2 cells with the learned potential PET-MAD, 64 runs (169 atoms): 2,095 to 5,695 s each on 4 vCPUs (AMD EPYC, Intel Xeon).", "r²SCAN relaxation, 127 runs (169 atoms): 546 to 6,864 s each on 16 vCPUs (AMD EPYC, Intel Xeon).", "HSE06 single point, 4 runs (169 atoms): 672 to 1,962 s each on 16 vCPUs (AMD EPYC, Intel Xeon).", "r²SCAN relaxation, with no result as it passed its time limit: 21,604 s on 16 vCPUs (Intel Xeon)."]}